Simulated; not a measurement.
{"formula": "Cd2ZnTe2Se", "space_group": "Cmc2_1", "property": "point defect", "of": {"defect": "Te vacancy"}, "method": {"name": "HSE06 supercell at one k-point, with the atoms held where r²SCAN+rVV10 left them after a search in PBEsol, and corrected for its size", "program": "VASP 6.6.1, with our DFT code for the band gap and the permittivities, and pydefect 0.10.1 for the correction", "known_error": "Seven anion vacancies' levels were 0.5 eV from measured ones on average."}, "notes": ["Charges from +2 to −4 were calculated, in a supercell of 48 atoms whose images lie 10.4 Å apart. There, at one mean-value k-point, away from Γ, VASP relaxed 22 defect structures with PBEsol, and then, with r²SCAN+rVV10, the best at each charge that the defect held. A relaxation stops, often at its first step in the second functional, once it is predicted to gain under 4 meV more in the first or 8 meV in the second, and that gain is counted. One that runs out of steps may have up to 50 meV left. The size correction (after Kumagai and Oba) uses a static permittivity of 10.0 to 10.5 by axis.", "Only the nearest neighbours are listed, so longer bonds may be left out.", "The remaining notes are on the crystal's structure and ground state.", "The gap in r²SCAN+rVV10 is typically 20 to 30% too narrow, by our tests.", "With spin–orbit coupling a gap in r²SCAN+rVV10 is usually too narrow, so it needn't be nearer the real one than the gap without."], "values": {"host_band_gap_eV": 1.75, "stable_charges": [2, 0], "transition_levels": [{"charges": "+2/0", "above_valence_band_eV": 0.9, "below_conduction_band_eV": 0.85}]}, "structure": {"cell": {"a": 13.283, "b": 7.594, "c": 7.158}, "sites": [["Cd", "8b", 0.1564, 0.1779, 0], ["Zn", "4a", 0, 0.3558, 0.4768], ["Te", "8b", 0.1562, 0.1794, 0.6063], ["Se", "4a", 0, 0.3562, 0.1321]], "relaxed_in": "r²SCAN+rVV10", "starting_structure": "a calculated one from the Alexandria database"}, "ground_state": {"method": "r²SCAN+rVV10", "program": "our DFT code", "energy_above_hull_meV_per_atom": 30, "magnetic_order": "none"}, "notes_on_the_results": {"notes": ["VASP then ran HSE06 on six of the defect's structures and on the perfect cell, with the atoms held. Those are the states that were stable in r²SCAN or might become so, and the hybrid hasn't tested any other charge. The valence-band top is the perfect cell's highest level, moved by r²SCAN's step from its k-point to the true top, and the gap of 1.7 eV is HSE06's by our DFT code. These values leave out spin–orbit coupling, which narrows the ground state's gap by 0.20 eV.", "As the Fermi level rises through the gap, the defect's charge goes from +2 to 0. (+2/0) lies 0.90 eV above the valence-band top and 0.85 eV below the conduction-band bottom. It takes more than one electron at once (negative U), and there the charge +1 lies 0.51 eV higher. No negative state was found to be stable in the gap (though the crossing (0/−1) lies only 0.39 eV inside the conduction band).", "Counting from the valence-band top, the study from r²SCAN+rVV10's energies, in the same gap, has (+2/0) at 0.68 eV.", "At a charge of +2, its nearest Zn (at first 2.64 Å away) moves about 0.55 Å outwards, and its 3 nearest Cd (at first 2.82 Å away) move about 0.65 Å outwards. At a charge of 0, one Cd atom nearby moves 1.3 Å towards the site, and then has 2 Cd at 2.90 to 2.97 Å, 2 Te at 2.91 Å and 1 Se at 3.47 Å."]}, "run_times": {"this_property": ["Our DFT code, r²SCAN single point, 2 runs (12 atoms): 11 s (36 k-points) and 20 s (120 k-points) on 4 vCPUs (AMD EPYC 9R45).", "Our DFT code, r²SCAN single point with band energies, 3 runs (12 atoms): from 31 s (64 k-points, bands at 4 k-points) to 43 s (36 k-points, bands at 51 k-points) on 4 vCPUs (Intel Xeon), summing to 1.9 min.", "Our DFT code, HSE06 single point (12 atoms, 48 k-points): 3.2 min on 16 vCPUs (AMD EPYC).", "Our DFT code, r²SCAN DFPT Γ-point phonons, permittivity and Born charges with their ground state (12 atoms, 72 k-points, 6×6×6 k-mesh for the density and further k-points of its own for the field's response): 3.8 min on 16 vCPUs (Intel Xeon).", "pydefect, finite-size charge corrections, 35 runs: 2 to 4 s each on 4 vCPUs, summing to 91 s.", "Its runs, timed or not, include those on the perfect crystal, and the semilocal search for the defect's structures."]}}